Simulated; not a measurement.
{"formula": "Sr2Pt2Zn15", "space_group": "R-3m", "property": "electric field gradients and quadrupole couplings", "method": {"name": "r²SCAN", "program": "dft", "known_error": "These runs use's own PAW data, which differ from the ground state's."}, "notes": ["The gradients are for atoms at rest. Vzz is the tensor's principal value of largest size. A coupling is the size of eQVzz/h, for the isotope's tabulated quadrupole moment Q (Stone, IAEA, INDC(NDS)-0833, 2021). A site's number counts its element's sites in the structure's order.", "Spin–orbit coupling is left out, which can move the gradients at and beside Pt. In our tests it moved some heavy elements' by next to nothing, and Bi's in Bi₂Se₃ by over half.", "We haven't compared a gradient at Pt with measurement, so the known error doesn't cover it."], "caution": "Some of these results are doubtful; see the notes after them.", "values": {"sites": {"Sr": {"Vzz_1e21_V_per_m2": -1.73, "asymmetry": 0.0, "isotope": "87Sr", "quadrupole_coupling_size_MHz": 12.7, "highest_NQR_line_MHz": 2.12}, "Pt": {"Vzz_1e21_V_per_m2": 2.93, "asymmetry": 0.0, "Vzz_axis": "along c (towards a neighbouring Pt)"}, "Zn1": {"Vzz_1e21_V_per_m2": -3.34, "asymmetry": 0.88, "isotope": "67Zn", "quadrupole_coupling_size_MHz": 9.86, "highest_NQR_line_MHz": 2.66}, "Zn2": {"Vzz_1e21_V_per_m2": -2.42, "asymmetry": 0.35, "isotope": "67Zn", "quadrupole_coupling_size_MHz": 7.14, "highest_NQR_line_MHz": 2.09}, "Zn3": {"Vzz_1e21_V_per_m2": 2.33, "asymmetry": 0.38, "isotope": "67Zn", "quadrupole_coupling_size_MHz": 6.88, "highest_NQR_line_MHz": 2.01}}}, "structure": {"cell": {"a": 9.068, "c": 13.182}, "sites": [["Sr", "6c", 0, 0, 0.3419], ["Pt", "6c", 0, 0, 0.1093], ["Zn", "9d", 0.5, 0, 0.5], ["Zn", "18f", 0.2813, 0, 0], ["Zn", "18h", 0.1652, 0.8348, 0.1783]], "relaxed_in": "r²SCAN", "starting_structure": "a calculated one from the Alexandria database"}, "ground_state": {"method": "r²SCAN", "program": "dft", "energy_above_hull_meV_per_atom": 67, "magnetic_order": "none"}, "notes_on_the_results": {"notes": ["At Pt, a coarser mesh of k-points changes the gradient by 5%.", "By Löwdin's projections in the DFT code, Pt's d orbitals hold 9.34 electrons, and dxy + dx²−y² − (dxz + dyz)/2 − dz² is −0.04, with z along the axis of Vzz. These counts move charge from anions to cations, so they compare only between sites with like neighbours, and to about 0.03 electron. A positive imbalance makes Vzz more positive, but uneven p orbitals, which aren't counted, often outweigh it.", "The gradient at Pt is what is left of large parts that cancel.", "At Sr, Zn1, Zn2 and Zn3, a coarser mesh of k-points may change the gradient by up to a quarter, or by 0.04 × 10²¹ V/m² where it is small.", "Where the asymmetry is near 1, Vzz's sign and axis say little."]}, "run_times": {"this_property": ["r²SCAN single point with electric field gradients (19 atoms, 720 k-points): 68 s on 4 vCPUs (Intel Xeon).", "r²SCAN single point with electric field gradients on a coarser k-mesh as a check (19 atoms, 400 k-points): 70 s on 4 vCPUs (Intel Xeon).", "r²SCAN single point (19 atoms, 400 k-points): 18 s on 16 vCPUs (Intel Xeon).", "Together these used 14 vCPU-minutes."]}}